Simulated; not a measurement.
{"formula": "Sc4CuZnAl2", "space_group": "R-3m", "property": "plasma frequency and Fermi velocity", "method": {"name": "r²SCAN", "program": "The DFT code and BoltzTraP2 26.3.1", "known_error": "In our tests on 28 metals, its plasma frequencies missed the measured ones by 13% in the median and were mostly too high, most of all in the magnets Fe and FeSn, at 1.7 and 2.6 times the measured."}, "notes": ["BoltzTraP2 interpolated the bands from 396 irreducible k-points. The sums over the Fermi surface are at 300 K, without spin–orbit coupling. The plasma frequency is Drude's, unscreened. All electrons are taken to have one mean free path λ, which isn't calculated. Correlations that make electrons heavier are left out."], "structure": {"cell": {"a": 4.731, "c": 23.17}, "sites": [["Sc", "6c", 0, 0, 0.1232], ["Sc", "6c", 0, 0, 0.3734], ["Cu", "3a", 0, 0, 0], ["Zn", "3b", 0, 0, 0.5], ["Al", "6c", 0, 0, 0.2491]], "relaxed_in": "r²SCAN", "starting_structure": "a calculated one from the Alexandria database"}, "values": {"plasma_frequency_eV": 3.32, "rms_fermi_velocity_1e5_m_per_s": 3.5, "resistivity_times_mean_free_path_1e-16_ohm_m2": 17.2, "lowest_plasma_frequency_eV": 3.29, "highest_plasma_frequency_eV": 3.36, "resistivity_times_mean_free_path_along_best_axis_1e-16_ohm_m2": 17.1, "resistivity_times_mean_free_path_along_worst_axis_1e-16_ohm_m2": 17.5}, "ground_state": {"method": "r²SCAN", "program": "dft", "energy_above_hull_meV_per_atom": 30, "magnetic_order": "none"}, "notes_on_the_results": {"notes": ["The plasma frequency is 3.29 eV in the ab plane and 3.36 along c, with a root mean square of 3.32. On their own k-mesh, these sums have 0.64 states per eV and atom at the Fermi level.", "The resistivity times λ is 17.1 × 10⁻¹⁶ Ω m² in the ab plane and 17.5 along c, with a harmonic mean of 17.2."]}, "run_times": {"this_property": ["r²SCAN single point with band energies, 2 runs (8 atoms, 338 k-points): 13 s (bands at 58 k-points) and 23 s (bands at 144 k-points) on 4 vCPUs (AMD EPYC).", "r²SCAN single point with band energies, 3 runs (8 atoms, 338 k-points): from 11 s to 11 s (both of those: bands at 320 k-points) on 16 vCPUs (AMD EPYC), summing to 33 s.", "BoltzTraP2, band interpolation and Boltzmann transport, 3 runs (8 atoms, 5 bands): from 4 s (58 irreducible k-points) to 5 s (396 irreducible k-points) on 4 vCPUs (AMD EPYC), summing to 14 s.", "Together these used 12 vCPU-minutes."]}}